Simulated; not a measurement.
{"material": "amorphous SiO₂ on monolayer MoSe₂", "family": "amorphous insulators on monolayer channels", "design": {"channel": "MoSe2", "host": "Si", "guest": null, "share": 0.1, "nitrogen": 0}, "what": "one periodic stack of amorphous SiO₂ and monolayer MoSe₂, with two interfaces", "formula": "Mo12H8O96Se24Si46", "method": "A stack is periodic, with one perfect trigonal prismatic sheet of 12 formula units between the two faces of a film of the insulator. The film was melted and quenched alone by the learned potential PET-MAD, with every mass set to 25 u, and four hydrogens on each face, which extra anions balance (two H₂O in an oxide). Restraints kept it within 21 Å, the anions apart, and each hydrogen on an anion near its face. That potential, with D3's dispersion, laid the sheet on the film and set the stack's height. Then r²SCAN+rVV10 relaxed its atoms for up to about eight steps at Γ, and r²SCAN at one other k-point lined up the sheet and the film's middle by the potentials at their atoms. The insulator's edges are medians over 6 cells of the glass alone, which PET-MAD quenched and r²SCAN relaxed. They are from PBE0 with 1/ε∞ of exact exchange, in one snapshot of PET-MAD's zero-point and 300 K vibrations. The sheet is cut from the 2H crystal, as r²SCAN+rVV10 relaxes that. Its edges are the free sheet's in HSE06, each moved as spin–orbit coupling moves r²SCAN's. The code is our DFT code, but for the crystal, the spin–orbit shifts and the glass's ε∞, which are VASP's.", "check_against_measurements": {"summary": "This method failed its check, against 20 barriers for holes by photoemission on MoS₂ and WS₂ of one or more layers. A change of insulator was 1.31 eV off (root mean square), where 0.5 was allowed and predicting no change gives 1.28. The values were 1.0 eV off, and the worst, one each of TiO₂ and ZnO, 2.5 eV. Three changes of channel on silica were 0.95 eV off, against 0.57. Six conduction edges by internal photoemission were from 0.4 eV too low to 1.4 eV too high. These figures are from before hydrogen was tethered to the anions in the melt. The channel's gap, which the barrier for electrons subtracts, is unchecked, as are the density, the permittivity and the bonds.", "properties": {}}, "caveats": ["The barriers rest on the dipoles of the film's faces, which the potential and the assumed amount of hydrogen set, and the standard errors leave that out. The potential feels no long-range field, and nothing keeps a film unpolarised. So a stack's barriers are for the film's middle, between faces whose own can differ by 2 eV. An insulator that is grown on a sheet may meet it quite differently, and its screening of the sheet's gap isn't included.", "A stack has a gap if r²SCAN gives it over 0.3 eV at its one k-point. The others are averaged in, and the mean is unsound if they are the majority.", "By our own rule, a cell is partly crystallised if its cations' strongest Bragg peak is over half a perfect crystal's. Glassy ones have 0.15 to 0.4 of it, and some lie between.", "The hybrid's gaps of these glasses can miss those of real films by about 2 eV either way. Silica's is 9.9 eV against a measured 8.9 (Afanas'ev and Stesmans, 2000).", "The quick quench leaves defects in some films, such as molecules of water, or silicon with under four anions."], "this_stack": {"electron_barrier_ev": 1.764, "hole_barrier_ev": 6.267, "r2scan_gap_at_one_k_point_ev": 1.948}, "mean_of_all_stacks": {"electron_barrier_ev": 2.785, "hole_barrier_ev": 5.245, "percent_with_a_gap": 93.75}, "partly_crystallised": false, "strongest_bragg_peak_of_the_cations": 0.185, "closest_pair_across_without_hydrogen": {"atoms": "Se–Si", "angstrom": 2.48}, "hydrogens_on_no_anion": 0, "oxygens_with_two_or_more_hydrogens": 1, "silicons_with_under_four_anions": 1, "quench_ps": 13.8, "structure_from_learned_potential": {"lattice_angstrom": [[11.46, 0.0, 0.0], [-5.73, 9.924, 0.0], [0.0, 0.0, 27.58]], "sites_fractional": [["Mo", 0.1804, 0.695, 0.07], ["Se", 0.8482, 0.36, 0.0096], ["Se", 0.8453, 0.3612, 0.1298], ["Mo", 0.3479, 0.028, 0.0696], ["Se", 0.0148, 0.6945, 0.0091], ["Se", 0.0123, 0.6947, 0.1293], ["Mo", 0.1804, 0.1949, 0.0699], ["Se", 0.8474, 0.8619, 0.0093], ["Se", 0.8489, 0.8623, 0.1283], ["Mo", 0.3482, 0.5287, 0.0708], ["Se", 0.0127, 0.1956, 0.0111], ["Se", 0.0137, 0.1936, 0.1304], ["Mo", 0.5143, 0.8608, 0.0698], ["Se", 0.1802, 0.5278, 0.0114], ["Se", 0.1811, 0.5289, 0.1306], ["Mo", 0.5146, 0.362, 0.0692], ["Se", 0.1818, 0.0293, 0.0096], ["Se", 0.1808, 0.028, 0.1294], ["Mo", 0.6813, 0.6944, 0.0696], ["Se", 0.3457, 0.3624, 0.0098], ["Se", 0.3488, 0.3613, 0.13], ["Mo", 0.8466, 0.0281, 0.0697], ["Se", 0.5137, 0.6937, 0.0101], ["Se", 0.5163, 0.6949, 0.1303], ["Mo", 0.6803, 0.1937, 0.0695], ["Se", 0.3472, 0.8606, 0.0098], ["Se", 0.3475, 0.8613, 0.1294], ["Mo", 0.8473, 0.5276, 0.069], ["Se", 0.5142, 0.1945, 0.0094], ["Se", 0.5144, 0.196, 0.1289], ["Mo", 0.0146, 0.8615, 0.0689], ["Se", 0.6811, 0.5282, 0.0089], ["Se", 0.6808, 0.5277, 0.1289], ["Mo", 0.0133, 0.3612, 0.0708], ["Se", 0.6802, 0.0269, 0.0093], ["Se", 0.6801, 0.0276, 0.1298], ["O", 0.2021, 0.8967, 0.8374], ["Si", 0.387, 0.7591, 0.5183], ["O", 0.507, 0.2891, 0.256], ["O", 0.9239, 0.9442, 0.5708], ["O", 0.6601, 0.4663, 0.3971], ["O", 0.3043, 0.0607, 0.4748], ["O", 0.3262, 0.6044, 0.9024], ["O", 0.5724, 0.7838, 0.8769], ["O", 0.4466, 0.8222, 0.4664], ["O", 0.1693, 0.2509, 0.7159], ["O", 0.4799, 0.6222, 0.7335], ["O", 0.4896, 0.0846, 0.3075], ["O", 0.7458, 0.7505, 0.4703], ["O", 0.0872, 0.4417, 0.4495], ["Si", 0.9266, 0.3024, 0.5631], ["Si", 0.1314, 0.8927, 0.6665], ["O", 0.6468, 0.3004, 0.469], ["O", 0.9028, 0.3899, 0.6046], ["O", 0.897, 0.1121, 0.3175], ["O", 0.4064, 0.0903, 0.8879], ["Si", 0.5742, 0.1394, 0.6175], ["O", 0.2031, 0.0465, 0.686], ["Si", 0.0451, 0.8037, 0.8518], ["Si", 0.9106, 0.8958, 0.7905], ["Si", 0.981, 0.6796, 0.4988], ["O", 0.1833, 0.8214, 0.7044], ["Si", 0.1237, 0.5057, 0.503], ["O", 0.835, 0.3535, 0.6969], ["O", 0.5444, 0.5241, 0.2199], ["O", 0.0942, 0.3589, 0.9114], ["O", 0.8909, 0.1559, 0.5856], ["O", 0.0676, 0.3796, 0.667], ["O", 0.8857, 0.16, 0.7101], ["O", 0.9939, 0.7086, 0.4415], ["Si", 0.4151, 0.7295, 0.866], ["Si", 0.7109, 0.6411, 0.5113], ["Si", 0.8554, 0.8524, 0.686], ["Si", 0.7077, 0.3631, 0.415], ["Si", 0.2718, 0.0229, 0.4173], ["O", 0.6078, 0.1862, 0.5612], ["O", 0.5218, 0.4691, 0.3181], ["O", 0.727, 0.713, 0.7005], ["O", 0.9711, 0.8305, 0.6613], ["Si", 0.0754, 0.1022, 0.4374], ["O", 0.8024, 0.9743, 0.2346], ["O", 0.4458, 0.9916, 0.6187], ["Si", 0.6733, 0.2076, 0.5067], ["Si", 0.0913, 0.7418, 0.3946], ["Si", 0.0149, 0.4578, 0.4015], ["O", 0.9843, 0.9929, 0.4788], ["O", 0.5328, 0.6691, 0.6406], ["Si", 0.4876, 0.4276, 0.5463], ["Si", 0.5722, 0.9478, 0.4401], ["O", 0.5248, 0.9857, 0.3906], ["Si", 0.2097, 0.1822, 0.6713], ["O", 0.7556, 0.8324, 0.8091], ["O", 0.9237, 0.9387, 0.7344], ["O", 0.6795, 0.6948, 0.5621], ["O", 0.237, 0.8698, 0.4079], ["O", 0.0902, 0.1359, 0.9113], ["O", 0.7581, 0.7346, 0.2192], ["Si", 0.4793, 0.4177, 0.2611], ["O", 0.6571, 0.1296, 0.7447], ["O", 0.3799, 0.8459, 0.877], ["O", 0.1856, 0.8877, 0.613], ["Si", 0.637, 0.5564, 0.3564], ["O", 0.8259, 0.6002, 0.5164], ["Si", 0.1986, 0.6957, 0.6852], ["Si", 0.9015, 0.7994, 0.3396], ["Si", 0.2452, 0.4446, 0.9007], ["O", 0.058, 0.1462, 0.6434], ["Si", 0.4094, 0.7033, 0.7543], ["O", 0.3138, 0.8327, 0.5445], ["O", 0.0501, 0.593, 0.5146], ["O", 0.9612, 0.7893, 0.8019], ["O", 0.3387, 0.2808, 0.6407], ["Si", 0.5708, 0.0025, 0.78], ["O", 0.826, 0.9741, 0.8901], ["O", 0.8693, 0.4343, 0.4177], ["O", 0.1682, 0.0805, 0.5477], ["O", 0.2717, 0.1157, 0.2922], ["O", 0.6674, 0.0015, 0.8229], ["Si", 0.0277, 0.9541, 0.5294], ["O", 0.8599, 0.8547, 0.387], ["O", 0.5433, 0.2382, 0.6512], ["O", 0.5004, 0.7731, 0.5573], ["O", 0.376, 0.6714, 0.8113], ["O", 0.0695, 0.1316, 0.2512], ["Si", 0.2725, 0.1635, 0.5044], ["O", 0.3723, 0.031, 0.224], ["O", 0.6082, 0.6611, 0.3878], ["Si", 0.7206, 0.7924, 0.4171], ["O", 0.0305, 0.7821, 0.3494], ["O", 0.6624, 0.2447, 0.3751], ["O", 0.5094, 0.8648, 0.748], ["Si", 0.9588, 0.4319, 0.6591], ["O", 0.0038, 0.3541, 0.3601], ["O", 0.0029, 0.0323, 0.8218], ["O", 0.4031, 0.1287, 0.3882], ["O", 0.6297, 0.0666, 0.4804], ["O", 0.4189, 0.513, 0.5656], ["O", 0.1566, 0.2459, 0.3354], ["Si", 0.4113, 0.1324, 0.2702], ["O", 0.0433, 0.8237, 0.526], ["O", 0.2032, 0.2223, 0.4676], ["Si", 0.2045, 0.2109, 0.2844], ["O", 0.3383, 0.3889, 0.8797], ["Si", 0.0368, 0.2403, 0.6904], ["Si", 0.3097, 0.8619, 0.6011], ["O", 0.104, 0.6112, 0.3819], ["O", 0.5467, 0.4643, 0.6858], ["Si", 0.358, 0.9624, 0.8521], ["Si", 0.5045, 0.3536, 0.6434], ["O", 0.0431, 0.5877, 0.6717], ["O", 0.6825, 0.9077, 0.425], ["Si", 0.9146, 0.0421, 0.609], ["O", 0.2674, 0.6506, 0.726], ["O", 0.691, 0.1298, 0.6483], ["Si", 0.9206, 0.0288, 0.2738], ["Si", 0.5218, 0.1097, 0.3643], ["O", 0.8335, 0.2809, 0.5171], ["Si", 0.7062, 0.8999, 0.8504], ["O", 0.079, 0.387, 0.5436], ["O", 0.3983, 0.2745, 0.5324], ["Si", 0.9825, 0.0099, 0.8809], ["O", 0.8158, 0.9418, 0.6503], ["Si", 0.569, 0.6157, 0.6895], ["O", 0.7772, 0.6501, 0.3268], ["Si", 0.0108, 0.2176, 0.3544], ["O", 0.2824, 0.6032, 0.5086], ["O", 0.3141, 0.3487, 0.2595], ["O", 0.002, 0.8806, 0.8922], ["O", 0.2865, 0.7356, 0.6354], ["O", 0.4499, 0.0166, 0.8035], ["Si", 0.7598, 0.1899, 0.7005], ["O", 0.0135, 0.6593, 0.8725], ["O", 0.9896, 0.1539, 0.4086], ["Si", 0.533, 0.6655, 0.5822], ["O", 0.9334, 0.9033, 0.2961], ["O", 0.5736, 0.4255, 0.5931], ["O", 0.142, 0.0367, 0.4028], ["O", 0.575, 0.5019, 0.4991], ["H", 0.8128, 0.7265, 0.2439], ["H", 0.7709, 0.8765, 0.2268], ["H", 0.4308, 0.9944, 0.2192], ["H", 0.6647, 0.644, 0.221], ["H", 0.0763, 0.2165, 0.9127], ["H", 0.9951, 0.644, 0.9067], ["H", 0.3736, 0.0733, 0.9207], ["H", 0.2963, 0.2913, 0.8801]]}, "structure_after_r2scan": {"lattice_angstrom": [[11.46, 0.0, 0.0], [-5.73, 9.924, 0.0], [0.0, 0.0, 27.58]], "sites_fractional": [["Mo", 0.1651, 0.7349, 0.0642], ["Se", 0.8341, 0.402, 0.0035], ["Se", 0.8332, 0.4029, 0.1241], ["Mo", 0.3342, 0.0708, 0.0647], ["Se", 0.0001, 0.7359, 0.0036], ["Se", 0.9982, 0.7349, 0.1244], ["Mo", 0.1635, 0.2339, 0.0631], ["Se", 0.8343, 0.9027, 0.0039], ["Se", 0.8342, 0.9029, 0.1235], ["Mo", 0.3333, 0.5736, 0.0637], ["Se", 0.9953, 0.2332, 0.0039], ["Se", 0.0002, 0.235, 0.1247], ["Mo", 0.5015, 0.9038, 0.0645], ["Se", 0.1646, 0.5703, 0.0036], ["Se", 0.1666, 0.5695, 0.1246], ["Mo", 0.5018, 0.4038, 0.062], ["Se", 0.168, 0.0673, 0.0043], ["Se", 0.1668, 0.0705, 0.1247], ["Mo", 0.6671, 0.7348, 0.0639], ["Se", 0.3306, 0.4063, 0.0037], ["Se", 0.3338, 0.4034, 0.1223], ["Mo", 0.8325, 0.0692, 0.0643], ["Se", 0.503, 0.7402, 0.0044], ["Se", 0.5014, 0.7363, 0.1248], ["Mo", 0.6665, 0.236, 0.0638], ["Se", 0.3334, 0.9029, 0.0046], ["Se", 0.3327, 0.9016, 0.1239], ["Mo", 0.8327, 0.569, 0.0634], ["Se", 0.5005, 0.2347, 0.0032], ["Se", 0.5012, 0.2397, 0.1241], ["Mo", 0.0012, 0.9026, 0.0641], ["Se", 0.6687, 0.5711, 0.0022], ["Se", 0.6651, 0.5663, 0.1233], ["Mo", 0.0005, 0.402, 0.0641], ["Se", 0.6666, 0.0692, 0.0037], ["Se", 0.6668, 0.0705, 0.1249], ["O", 0.1964, 0.8467, 0.8402], ["Si", 0.3904, 0.7476, 0.5195], ["O", 0.5141, 0.2857, 0.2613], ["O", 0.9216, 0.9383, 0.5701], ["O", 0.6644, 0.4607, 0.4016], ["O", 0.2992, 0.0436, 0.4758], ["O", 0.3702, 0.5922, 0.9082], ["O", 0.5945, 0.7814, 0.875], ["O", 0.4503, 0.8148, 0.4681], ["O", 0.1646, 0.2347, 0.718], ["O", 0.4801, 0.6083, 0.7343], ["O", 0.4911, 0.075, 0.3097], ["O", 0.7502, 0.7407, 0.4729], ["O", 0.088, 0.429, 0.4513], ["Si", 0.9287, 0.298, 0.5659], ["Si", 0.132, 0.8811, 0.6667], ["O", 0.6457, 0.2886, 0.4711], ["O", 0.9067, 0.3854, 0.6078], ["O", 0.8987, 0.101, 0.3197], ["O", 0.3871, 0.0569, 0.8899], ["Si", 0.5724, 0.1262, 0.6193], ["O", 0.2039, 0.0359, 0.685], ["Si", 0.0375, 0.7858, 0.85], ["Si", 0.9244, 0.8988, 0.7877], ["Si", 0.9813, 0.6683, 0.4999], ["O", 0.1845, 0.8126, 0.7056], ["Si", 0.1261, 0.496, 0.5042], ["O", 0.8321, 0.342, 0.6998], ["O", 0.5606, 0.5304, 0.2303], ["O", 0.1388, 0.3617, 0.9117], ["O", 0.8918, 0.1508, 0.5879], ["O", 0.0641, 0.3647, 0.6708], ["O", 0.8801, 0.1461, 0.7128], ["O", 0.9985, 0.7039, 0.4431], ["Si", 0.4332, 0.713, 0.8701], ["Si", 0.7117, 0.6265, 0.5123], ["Si", 0.8579, 0.8437, 0.6851], ["Si", 0.7094, 0.3546, 0.4176], ["Si", 0.273, 0.0128, 0.4174], ["O", 0.6054, 0.1734, 0.5631], ["O", 0.5128, 0.4512, 0.3256], ["O", 0.7303, 0.7052, 0.7011], ["O", 0.9719, 0.8199, 0.6595], ["Si", 0.0777, 0.0925, 0.4378], ["O", 0.8037, 0.9693, 0.2366], ["O", 0.4483, 0.976, 0.6208], ["Si", 0.6745, 0.1984, 0.5091], ["Si", 0.0911, 0.7317, 0.395], ["Si", 0.0149, 0.4467, 0.4036], ["O", 0.9875, 0.9807, 0.4787], ["O", 0.5343, 0.6565, 0.6417], ["Si", 0.4868, 0.4131, 0.547], ["Si", 0.5775, 0.9406, 0.4423], ["O", 0.5319, 0.9804, 0.3931], ["Si", 0.2078, 0.1713, 0.6727], ["O", 0.7692, 0.8393, 0.8048], ["O", 0.9346, 0.9376, 0.7309], ["O", 0.6812, 0.6783, 0.5639], ["O", 0.2383, 0.8605, 0.4063], ["O", 0.1069, 0.1411, 0.9069], ["O", 0.7684, 0.7395, 0.2127], ["Si", 0.4846, 0.4131, 0.2664], ["O", 0.6465, 0.1158, 0.7451], ["O", 0.39, 0.8244, 0.8814], ["O", 0.1881, 0.8744, 0.6137], ["Si", 0.6338, 0.5454, 0.3604], ["O", 0.8249, 0.5827, 0.516], ["Si", 0.2009, 0.6854, 0.6891], ["Si", 0.8974, 0.7862, 0.3399], ["Si", 0.2951, 0.4323, 0.9166], ["O", 0.0557, 0.1348, 0.6448], ["Si", 0.4138, 0.6908, 0.758], ["O", 0.3164, 0.8185, 0.5468], ["O", 0.0545, 0.5854, 0.5155], ["O", 0.9712, 0.7892, 0.7976], ["O", 0.3373, 0.2737, 0.6429], ["Si", 0.5686, 0.9892, 0.782], ["O", 0.8445, 0.9819, 0.8856], ["O", 0.8711, 0.4251, 0.4215], ["O", 0.1675, 0.0667, 0.5491], ["O", 0.2768, 0.1108, 0.2963], ["O", 0.6746, 0.0008, 0.8229], ["Si", 0.026, 0.9423, 0.5302], ["O", 0.8613, 0.8436, 0.3885], ["O", 0.5373, 0.223, 0.6524], ["O", 0.5039, 0.7595, 0.558], ["O", 0.3865, 0.657, 0.8148], ["O", 0.0729, 0.1226, 0.254], ["Si", 0.2714, 0.149, 0.5056], ["O", 0.374, 0.0324, 0.2252], ["O", 0.6073, 0.6515, 0.3922], ["Si", 0.7241, 0.7833, 0.4197], ["O", 0.0252, 0.7659, 0.35], ["O", 0.6661, 0.2388, 0.3769], ["O", 0.5151, 0.8515, 0.7501], ["Si", 0.9585, 0.421, 0.6631], ["O", 0.0011, 0.3428, 0.362], ["O", 0.0199, 0.0354, 0.8176], ["O", 0.4087, 0.1215, 0.3914], ["O", 0.6355, 0.058, 0.4832], ["O", 0.419, 0.4991, 0.5668], ["O", 0.1594, 0.2408, 0.3374], ["Si", 0.4156, 0.1281, 0.2725], ["O", 0.0363, 0.8086, 0.5292], ["O", 0.2041, 0.2105, 0.4692], ["Si", 0.2086, 0.2044, 0.2865], ["O", 0.3823, 0.3725, 0.892], ["Si", 0.0315, 0.2243, 0.6935], ["Si", 0.3113, 0.8467, 0.6035], ["O", 0.1043, 0.6004, 0.3844], ["O", 0.5516, 0.4546, 0.6864], ["Si", 0.3524, 0.9293, 0.8558], ["Si", 0.5031, 0.3417, 0.6447], ["O", 0.045, 0.5759, 0.6766], ["O", 0.6881, 0.8999, 0.4285], ["Si", 0.9136, 0.0342, 0.6094], ["O", 0.2707, 0.6433, 0.7305], ["O", 0.6919, 0.1214, 0.6497], ["Si", 0.9223, 0.0196, 0.275], ["Si", 0.5261, 0.1026, 0.366], ["O", 0.8343, 0.2767, 0.5203], ["Si", 0.7217, 0.9027, 0.8483], ["O", 0.0811, 0.3802, 0.546], ["O", 0.3987, 0.2597, 0.5333], ["Si", 0.0012, 0.0166, 0.8774], ["O", 0.814, 0.9307, 0.6498], ["Si", 0.5719, 0.6053, 0.691], ["O", 0.7704, 0.6377, 0.3291], ["Si", 0.0123, 0.2084, 0.3557], ["O", 0.2855, 0.5921, 0.5089], ["O", 0.319, 0.3411, 0.2612], ["O", 0.0126, 0.8814, 0.8875], ["O", 0.2861, 0.7211, 0.6385], ["O", 0.4417, 0.9898, 0.8064], ["Si", 0.7553, 0.1782, 0.703], ["O", 0.9641, 0.6312, 0.8673], ["O", 0.9912, 0.145, 0.4103], ["Si", 0.5349, 0.6512, 0.5834], ["O", 0.9316, 0.8913, 0.297], ["O", 0.5723, 0.4107, 0.5939], ["O", 0.1453, 0.0294, 0.4024], ["O", 0.5739, 0.4894, 0.5], ["H", 0.8396, 0.7326, 0.2283], ["H", 0.7777, 0.8744, 0.2254], ["H", 0.4293, 0.9943, 0.2169], ["H", 0.6796, 0.6497, 0.2223], ["H", 0.1074, 0.2394, 0.908], ["H", 0.9745, 0.6083, 0.8999], ["H", 0.3711, 0.0417, 0.9242], ["H", 0.3363, 0.2752, 0.8895]]}, "definitions": "The barrier for holes is the channel's valence edge less the insulator's, and that for electrons is the insulator's conduction edge less the channel's. By our own rule, the glass's valence edge passes over one filled level for every 20 anions, which in oxides usually puts it 0.2 to 0.7 eV under the highest, and with nitrogen can put it further. Its conduction edge passes over up to as many empty levels that are spread over fewer than ten atoms.", "run_times": ["r²SCAN and HSE06 on the channel in our DFT code, 2 runs (3 to 12 atoms): 10 to 58 s each on 16 vCPUs (AMD EPYC).", "melt, quench and vibrations of the glass with PET-MAD, 6 runs (117 atoms): 2,438 to 2,602 s each on 4 vCPUs (AMD EPYC).", "r²SCAN relaxation of the glass in our DFT code, 6 runs (117 atoms): 114 to 294 s each on 16 vCPUs (AMD EPYC, Intel Xeon).", "levels of the glass in our DFT code, once with HSE06 and twice with dielectric-dependent PBE0, 6 runs (117 atoms): 205 to 374 s each on 16 vCPUs (AMD EPYC, Intel Xeon).", "melt and quench of the film with PET-MAD, 16 runs (150 atoms): 1,723 to 2,804 s each on 4 vCPUs (AMD EPYC).", "relaxation of the sheet on the film with PET-MAD and D3, 16 runs (186 atoms): 234 to 992 s each on 4 vCPUs (AMD EPYC, Intel Xeon).", "r²SCAN+rVV10 relaxation of the stack in our DFT code, 16 runs (186 atoms): 71 to 304 s each on 16 vCPUs (AMD EPYC, Intel Xeon)."]}